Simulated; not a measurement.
{"film": "amorphous In–Ga oxide (In:Ga = 1:5)", "defect": "one added Cl", "series": "Added Cl atoms in amorphous In–Ga oxide (In:Ga = 1:5), from site to site", "method": "Plane-wave PAW DFT in our DFT code, at the one k-point (¼, ¼, ¼) and at the film's own fixed lattice. r²SCAN found the structures, with the middle of a smooth cutoff at 330 eV in the searches and then at 540 eV. HSE06, DD-PBE0 and HISS are single points at those structures, at 510 eV. DD-PBE0 has 1/ε∞ = 0.298 of exact exchange, by the film's calculated ε∞, and HISS is a double range-separated hybrid. An even number of electrons was relaxed without spin, and then tested for a lower magnetic state in r²SCAN, but not in the hybrids. \"HSE06, relaxed\" is no single point, but has each structure converged again in HSE06. At each charge DFT relaxed starting structures about the site. Where a first round of those gave a form of the wanted sort, with an even number of electrons, a learned potential proposed more. The lowest form of that sort was taken, which needn't be the lowest in the cell. Where hops were searched, it then settled, step by step, into any lower minimum that it reaches with its charge kept, either over less than 0.2 eV or, if that minimum is no hop away, by a way no higher than its lowest hop. The film wasn't annealed about it. Only the ion Cl⁻ was searched, between the film's atoms or in the place of an O that it pushes out. The first starts lay within about 3.5 Å of the chosen O, and were followed wherever they relaxed to. A formation energy has the Fermi level at the same method's conduction edge, counts Cl from ½Cl₂ at rest, and has Kumagai and Oba's correction for a charge's images. The edges are from a 2×2×2 mesh through Γ. Electrons that spread over more than a quarter of the atoms are the band's, and give no value. Atoms' charges and spins, lengths and harmonic wavenumbers are r²SCAN's, the last with all but the defect's own atoms held. A free energy adds the ideal gases, those atoms' modes and an O₂'s spin states, less the chosen O's three modes for each O of the film that those atoms include or replace, and no other change in the film's vibrations or edges. To see whether the glass itself had relaxed, each of r²SCAN's forms was undone and relaxed, which can miss a gain. A form one hop away wasn't, and may include one. It's the end of a hop that was recorded, and others may end lower. In, Ga and Zn count as bonded to O, F or N within 2.65, 2.35 and 2.5 Å, and to Cl within 0.35 more. Two anions are bonded within 2.1 Å, or 2.3 with Cl. A metal's count of O leaves out an added O₂. Its bond to O is broken or made if it passes that length by 0.15 Å on both sides. Coordinates are in Å from the middle of the defect's anions, or from the O that has most of a lone hole, as are a form's distances to the chosen site and to other forms. The film's change leaves out any atom that is added or taken out, with its bonds.", "film's_making": "The film is modelled by 8 cubic, periodic and stoichiometric cells of 180 atoms, with no surface and no hydrogen of their own. A learned potential cooled each from a melt, at 10 K/ps from 1,900 to 700 K, at no pressure. r²SCAN relaxed the cells to zero pressure, though a cube keeps a shear stress of about 1 GPa, and aged them: it put a vacancy (neutral, and +2) or a proton at each O, or a hydride beside each metal atom, relaxed, undid that and relaxed again, and kept any form that was over 0.04 eV lower with no O–O or metal–metal bond. A wider search can still find lower ones. A sputtered or ALD film isn't made so, and its structure may differ.", "known_errors": "At 30 sites of ten such defects in three compositions, r²SCAN's search was repeated with up to twice the starts and other random shakes. Of their 55 forms, 51 kept their energy within 0.05 eV. The other four differed by 0.3 to 0.5 eV (20 to 35% of r²SCAN's mean gap), two each way, so a search can miss a lower form. In cells four times as large, relaxed again in r²SCAN at the lower cutoff and with no new search, 55 formation energies moved by 0.13 eV, and 39 levels by 0.12 (root mean squares; both about 9% of that gap). Those of charged added O, of two holes and of two trapped electrons moved by up to 0.5. At the same structures, 16 r²SCAN levels differed in VASP by 0.04 eV, and 47 formation energies by 0.08 (root mean squares; 3 and 6% of that gap).", "lab_check": "No energy or level of this defect in an amorphous film was compared with a measurement, so those and their trends with composition are unchecked. In crystals, the enthalpies of making ZnCl₂, GaCl₃ and InCl₃ from their metals' oxides and Cl₂, with O₂ given off, were compared with measured ones, at 298 K and with r²SCAN's harmonic modes. HSE06's were 0.06 eV off for each Cl (a root mean square; 25% of these small enthalpies), within our bar of 0.2 eV, r²SCAN's 28%, DD-PBE0's 24% and HISS's 9%. HSE06's changes between metals were off by 12% of the measured changes, within our bar of 50%. None has dispersion, which would lower these open crystals, so errors may cancel there. HSE06's gap of amorphous InGaZnO₄ is 21% under measured ones, and DD-PBE0's and HISS's are 8 to 9% over.", "cell": {"atoms": "In12 Ga60 O108", "side_Å": 12.96, "film's_density_g/cm³": 5.5}, "site": "cell 5, site 147, an O that was chosen at random, apart from its cell's others", "cell's_gap_eV": {"r²SCAN": 2.15, "HSE06": 3.26, "DD-PBE0": 4.45, "HISS": 4.27, "HSE06, relaxed": 3.32}, "calculated_static_permittivity_in_the_correction": 11.8, "charges": [{"charge": "−1", "starting_structures": "45", "it_is": "a chloride ion", "its_anions": [{"atom": "Cl", "its_metals_(and_how_many_O_each_has)": "In at 2.52 Å (5 O), Ga at 2.66 Å (4 O)", "Bader_charge_e": -0.68}], "from_the_chosen_site_Å": 5.06, "film's_change": {"furthest_move": "In by 1.37 Å", "move_over_0.5_Å": "3 In, 3 Ga and 6 O", "bonds_broken": "5 In–O and 4 Ga–O", "bonds_made": "3 In–O and 5 Ga–O"}, "atoms_within_3.5_Å_xyz": "Cl 0.00 0.00 0.00; In 0.84 -1.75 1.60; Ga 2.21 1.07 1.02; O -2.72 0.56 0.29; Ga -0.38 0.50 -2.82; O 1.64 0.04 2.38; O -0.96 2.11 -1.79; O 2.88 0.25 -0.50; O 0.54 -1.18 -2.75; O 0.06 -3.08 -0.08; In -2.05 2.52 -0.10; O 1.56 2.83 0.86; Ga 0.20 -2.78 -1.87; O -0.91 0.10 3.34; O 1.26 1.62 -2.82", "its_own_atoms'_wavenumbers_cm⁻¹": [269, 176, 157], "highest_filled_Kohn–Sham_level,_where_it's_over_the_valence_edge_and_lies_at_the_defect,_from_the_conduction_edge_eV": {"HISS": -3.4}, "of_which_the_images'_correction_in_r²SCAN_eV": 0.18, "to_add_for_a_free_energy_eV": {"against": "1 bar of Cl₂"}}], "notes": ["At charge −1, this is the form into which it settled while its hops were searched, 0.13 eV under the first search's lowest in r²SCAN."], "note_on_the_runs": "A run of rough relaxations has up to four, with the time of all and the steps of the longest.", "run_times": ["rough r²SCAN relaxations of a search, in our DFT code, 15 runs (180 to 181 atoms): 92 to 2,686 s each on 4 vCPUs (AMD EPYC, Intel Xeon).", "relaxations with a learned potential, and not DFT (181 atoms): 8 s on one shared H100.", "r²SCAN relaxation and single point, in our DFT code, 5 runs (180 to 181 atoms): 181 to 478 s each on 8 vCPUs (AMD EPYC).", "single points in HSE06, DD-PBE0, HISS, with the search for lower states, in our DFT code, 3 runs (180 to 181 atoms): 40 to 44 s each on one H100.", "HSE06 relaxation and single point, in our DFT code, 3 runs (180 to 181 atoms): 22 to 35 s each on one H100.", "r²SCAN force constants by finite differences, in our DFT code, 3 runs (180 to 181 atoms): 210 to 602 s each on 8 vCPUs (AMD EPYC, Intel Xeon).", "the molecule Cl₂ in each method, with its modes, in our DFT code (2 atoms): 158 s on 8 vCPUs (AMD EPYC).", "rough r²SCAN relaxations of a search, in our DFT code (180 atoms): 43 s on 8 vCPUs (AMD EPYC).", "single points in r²SCAN, HSE06, DD-PBE0, HISS, with the search for lower states, in our DFT code (180 atoms): 133 s on one H100.", "single points in HSE06, with the search for lower states, in our DFT code (180 atoms): 40 s on one H100."]}